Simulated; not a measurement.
{"what": "The least recoil energy that knocks HfBr off a surface, as in sputtering and in the ion step of plasma atomic layer etching", "surface": "a rearranged form of bare monoclinic HfO₂(001), then modified (O replaced by 2 Br: 1 in the cell, or 0.9 per nm²)", "kick": "It's given to the group HfBr, led by its Hf, with ligands that it shared with its neighbours, along the outward normal. All its atoms get the same velocity, whereas a real collision usually hits one. Of a recoil of the Hf alone, only 69% would be the motion of the group as a whole, so its threshold could be quite different.", "series": "Other records change the material, its ending, the modifier, its coverage, the kicked atoms or the angle.", "method": "Born–Oppenheimer molecular dynamics in plane-wave PAW DFT, with r²SCAN in VASP, a cutoff of 400 eV and no dipole correction. It has Γ alone, Gaussian smearing of 0.08 eV, whose free energy it follows, and the PAW files Br, Hf_pv and O.", "search": "The kicked atoms are given one common velocity, and the rest start still, at 0 K. Velocity Verlet moves them on VASP's forces, with no thermostat and a time step that keeps each move under about 0.1 Å. As bonds stretch, the electrons are solved again from spin-polarised starts, and a lower state is taken. A trial near the threshold then goes back to about where that state became the lower. The energy that it still gains is added to the outward motion of the kicked atoms and their ligands. A trial ends once the leading atom has turned back, or has come clear, with whatever it carries, by 2.5 Å more than the covalent radii's sum and at least 4 Å, or by 0.8 Å less once it's over the whole slab and pulled by under 0.2 eV/Å. One that does neither in 1.6 ps or 700 steps, or that nears the slab's next image, counts as not leaving. One that is clear counts as leaving if it has energy to spare. That is its kinetic energy along the normal, less the binding that remains and the numerical drift of the total energy, of which a hot molecule, or one with atoms that weren't kicked, is charged only its rise's share. The binding comes from the slab and the fragment calculated apart, each neutral and as it stands. Kicks are tried until one that takes it off and one that doesn't lie within 6%. That assumes that a stronger kick never does less, which can fail where the atom runs into others or can take them with it. Where that seemed likely, a weaker kick was tried too.", "limits": "This is one site and one direction, and counts only the first flight. What leaves is taken to be neutral, and the electrons stay in their lowest state that was found. Their total spin is free to change, which a real flight may be too quick for, and would then cost more. There are no vibrations, which would spread the threshold, and no spin–orbit coupling, which would lower it for a heavy open-shell atom. It isn't the ion energy at which sputtering begins, since an ion passes on only part of its energy, and that has to be turned outwards.", "check_against_measurements": "Three thresholds in r²SCAN were checked against electron-beam damage. A threshold's largest part is the energy to free an atom, which was checked by 24 elements' cohesive energies, without zero-point or spin–orbit terms. In r²SCAN those are a mean of 0.36 eV (6%) off, and the differences between elements 0.51 eV (25%), of which 94% have the right sign. The three thresholds meet the marks that were set beforehand, and those differences miss theirs, of 20%. Neither check has a surface of this sort, so it's unchecked.", "slab": "Hf₃₂Br₂O₆₃, over 106 Å². The slab was cut from the bulk crystal, with 4 trilayers, of which the lowest is held. Its back is bare and relaxed. All that, and any count in its name, describes the surface as it was first made. A further search with nothing added, on learned potentials and then in DFT, found a rearranged form, which is the start here. Its energy against the first, in eV a cell, is -0.35 in r²SCAN+rVV10, -0.07 in RPBE and -0.15 in rev-vdW-DF2. Back bonds broken: 2 Hf–O. New ones: 2 Hf–O. A real surface needn't have this form. The modified layer is the lowest, in r²SCAN+rVV10 in our DFT code, of those that learned potentials proposed after 4,937 trial structures. A plasma leaves a layer that is less ordered, and often thicker. Its lattice is r²SCAN+rVV10's, from our DFT code. Its free atoms were relaxed in r²SCAN in VASP, to a largest force of 0.04 eV/Å.", "threshold_in_r²SCAN": {"eV": 21.4, "between_eV": [20.9, 22.05], "found": "where the spare energy vanishes, by interpolation", "the_Hf_leaves_just_above_it_as": "HfBrO₂", "note": "After a kick of 20.9 eV, HfBrO₂ comes clear, but too slowly along the normal to get away. It then still has 2.1 eV of sideways motion, and wasn't followed further, so it might bounce off, and a kick under this threshold remove it in the end."}, "the_kicked_atoms": {"about": "In r²SCAN, before the kick. Bonds are judged by distance, up to 1.25 times the covalent radii's sum, but none is counted between a compound's cations, and only one for an H on a non-metal. Bader's charges scatter by about 0.1 e between like atoms.", "kicked_mass_Da": 258.4, "depth_of_the_Hf_under_the_highest_atom_Å": 1.93, "bonds_to_the_rest_Å": {"Hf–O": [1.91, 1.96, 2.11, 2.17], "Hf–Br": [3.62]}, "bonds_within_the_group_Å": {"Hf–Br": [2.53]}, "in_the_way": "Going straight, a kicked Hf would pass 1.72 Å from O 94. They're 1.91 Å apart at rest, and their covalent radii sum to 2.41. That atom is carried off too.", "Bader_charges_e": {"the_kicked_Hf": 2.47, "the_whole_group": 1.85, "mean_of_the_atoms_that_hold_it": {"Br": -0.65, "O": -1.29}}, "the_slab's_gap_on_these_k_points_eV": 3.99}, "frozen_removal_energy": {"about": "The energy to take the kicked atoms far away with every atom frozen, theirs and the slab's, as single points on the r²SCAN structure. The slab and the free atoms are each neutral, and each the lowest that a few starting spins led to. The other methods start from r²SCAN's electronic states, and only rVV10 has long-range dispersion. Nothing relaxes, so it's more than a desorption energy.", "eV": {"r²SCAN": 18.79, "r²SCAN+rVV10": 19.25, "PBEsol": 18.8, "RPBE": 16.61, "HSE06": 18.62}, "the_methods": "agree that it costs energy", "spread_eV": 2.64, "spread_%_of_r²SCAN's": 14.1, "moments_in_r²SCAN_μB": {"free HfBr": 1, "the slab that is left": 2.98}}, "trials_in_r²SCAN": [{"kick_eV": 20.9, "outcome": "HfBrO₂ comes clear, but would fall back", "after_fs": 455, "steps_calculated": 162, "highest_rise_of_the_group's_centre_Å": 5.7, "binding_that_remains_eV": 0.55, "spare_eV": -0.83, "drift_of_the_total_energy_%_of_the_kick": 3.8}, {"kick_eV": 22.05, "outcome": "HfBrO₂ leaves", "after_fs": 286, "steps_calculated": 119, "highest_rise_of_the_group's_centre_Å": 5.99, "kinetic_energy_along_the_normal_eV": 2.31, "binding_that_remains_eV": 0.88, "spare_eV": 1.11, "gained_by_changes_of_spin_state_eV": 0.04, "drift_of_the_total_energy_%_of_the_kick": 2.5}, {"kick_eV": 22.37, "outcome": "HfBrO₂ leaves", "after_fs": 264, "steps_calculated": 112, "highest_rise_of_the_group's_centre_Å": 5.86, "kinetic_energy_along_the_normal_eV": 2.85, "binding_that_remains_eV": 0.84, "spare_eV": 1.71, "drift_of_the_total_energy_%_of_the_kick": 2.3}, {"kick_eV": 26.6, "outcome": "HfBrO₂ leaves", "after_fs": 196, "steps_calculated": 88, "highest_rise_of_the_group's_centre_Å": 5.84, "kinetic_energy_along_the_normal_eV": 7.68, "binding_that_remains_eV": 0.46, "spare_eV": 6.91, "gained_by_changes_of_spin_state_eV": 0.02, "drift_of_the_total_energy_%_of_the_kick": 1.5}], "the_slowest_flight_that_left": {"about": "In r²SCAN, after the kick of 22.05 eV. The rise, the kinetic energy and the pull are along the normal, for the centre of mass of the kicked atoms with any ligands that hung on them, less any that have broken away. Their moment is that within the PAW spheres, which hold only part of it.", "columns": ["fs", "rise_Å", "kinetic_energy_eV", "the_cell's_potential_energy_eV", "pull_back_eV_per_Å", "moment_μB"], "rows": [[14.1, 0.56, 20.04, 1.66, 5.37, 0.0], [27.67, 1.07, 17.23, 3.49, 5.69, 0.0], [41.62, 1.55, 14.44, 5.41, 5.91, 0.0], [58.37, 2.07, 11.43, 7.97, 5.69, 0.0], [74.09, 2.5, 9.05, 9.63, 4.88, 0.0], [94.82, 3.01, 7.2, 10.88, 2.91, 0.0], [118.91, 3.54, 5.9, 11.82, 2.35, 0.0], [142.34, 4.0, 4.42, 13.75, 4.64, 0.0], [175.34, 4.53, 3.02, 14.46, 1.91, 0.0], [211.34, 5.02, 2.19, 14.82, -0.74, 0.0], [250.34, 5.53, 2.26, 14.22, 0.72, 0.03]], "hardest_pull_eV_per_Å": 5.91, "at_a_rise_of_Å": 1.55, "as_HfBrO₂_comes_clear": {"angle_from_the_normal_deg": 39, "kinetic_energy_of_its_sideways_motion_eV": 1.47, "kinetic_energy_of_its_rotation_and_vibration_eV": 0.81, "kinetic_energy_of_the_slab_eV": 2.81, "largest_move_of_an_atom_of_the_slab_Å": 0.55}}, "tests_of_the_method": {"The frozen removal energy in r²SCAN on a shifted 2×2 mesh": {"eV": 18.84, "difference_eV": 0.05, "difference_%": 0.3}, "The frozen removal energy in r²SCAN with harder or semicore PAW files at 600 eV": {"eV": 18.65, "difference_eV": -0.14, "difference_%": -0.7}}, "structure": {"about": "In Å, with atoms counted from 0.", "cell": [[10.179, 0.0, 0.0], [0.0, 10.368, 0.0], [0.0, 0.0, 25.0]], "symbols": ["O", "O", "O", "O", "O", "O", "O", "O", "Hf", "Hf", "Hf", "Hf", "Hf", "Hf", "Hf", "Hf", "O", "O", "O", "O", "O", "O", "O", "O", "O", "O", "O", "O", "O", "O", "O", "O", "Hf", "Hf", "Hf", "Hf", "Hf", "Hf", "Hf", "Hf", "O", "O", "O", "O", "O", "O", "O", "O", "O", "O", "O", "O", "O", "O", "O", "O", "Hf", "Hf", "Hf", "Hf", "Hf", "Hf", "Hf", "Hf", "O", "O", "O", "O", "O", "O", "O", "O", "O", "O", "O", "O", "O", "O", "O", "O", "Hf", "Hf", "Hf", "Hf", "Hf", "Hf", "Hf", "Hf", "O", "O", "O", "O", "O", "O", "O", "Br", "Br"], "positions": [[4.043, 3.686, 2.0], [4.043, 8.87, 2.0], [9.132, 3.686, 2.0], [9.132, 8.87, 2.0], [1.29, 1.035, 2.263], [1.29, 6.219, 2.263], [6.38, 1.035, 2.263], [6.38, 6.219, 2.263], [2.806, 4.949, 2.895], [2.806, 10.134, 2.895], [7.896, 4.949, 2.895], [7.896, 10.134, 2.895], [0.106, 2.399, 3.099], [0.106, 7.583, 3.099], [5.196, 2.399, 3.099], [5.196, 7.583, 3.099], [1.55, 3.67, 3.667], [1.55, 8.854, 3.667], [6.64, 3.67, 3.667], [6.64, 8.854, 3.667], [3.633, 1.3, 3.998], [3.633, 6.484, 3.998], [8.723, 1.3, 3.998], [8.723, 6.484, 3.998], [3.915, 3.975, 4.6], [3.916, 9.165, 4.591], [9.013, 3.978, 4.556], [8.999, 9.156, 4.594], [0.862, 1.608, 4.975], [0.867, 6.791, 4.993], [5.954, 1.603, 4.979], [5.955, 6.785, 5.0], [2.465, 2.801, 5.464], [2.464, 7.996, 5.458], [7.566, 2.802, 5.438], [7.542, 8.008, 5.476], [4.733, 0.252, 5.811], [4.747, 5.415, 5.832], [9.841, 0.235, 5.807], [9.832, 5.413, 5.805], [1.241, 4.183, 6.28], [1.228, 9.35, 6.286], [6.301, 4.14, 6.309], [6.299, 9.368, 6.298], [3.172, 1.277, 6.679], [3.188, 6.492, 6.725], [8.285, 1.294, 6.682], [8.264, 6.479, 6.736], [3.607, 3.851, 7.211], [3.562, 9.01, 7.187], [8.702, 3.838, 7.076], [8.631, 9.001, 7.195], [0.492, 1.012, 7.605], [0.415, 6.155, 7.669], [5.568, 1.061, 7.65], [5.529, 6.183, 7.677], [2.046, 4.949, 8.091], [2.047, 10.144, 8.069], [7.178, 4.934, 8.062], [7.134, 10.141, 8.083], [4.464, 2.485, 8.514], [4.277, 7.544, 8.472], [9.488, 2.45, 8.41], [9.355, 7.51, 8.507], [0.947, 3.537, 8.935], [0.694, 8.849, 8.914], [5.987, 3.676, 9.052], [5.776, 8.873, 8.952], [2.924, 1.312, 9.288], [2.717, 6.468, 9.34], [8.014, 1.268, 9.274], [7.749, 6.424, 9.39], [3.223, 3.955, 9.925], [3.068, 9.13, 9.848], [8.467, 3.88, 9.637], [8.152, 9.095, 9.839], [5.289, 1.654, 10.361], [5.076, 6.751, 10.385], [0.23, 1.53, 10.236], [-0.053, 6.754, 10.321], [1.887, 2.528, 10.683], [1.412, 8.046, 10.761], [7.067, 2.661, 10.745], [6.562, 8.066, 10.805], [4.096, 0.182, 10.943], [3.64, 5.64, 11.125], [9.165, 0.157, 10.92], [8.574, 5.513, 11.131], [5.468, 9.386, 11.737], [2.774, 1.249, 11.887], [7.957, 1.29, 11.894], [7.73, 7.044, 11.986], [7.28, 4.23, 11.855], [0.363, -1.001, 11.722], [2.531, 6.951, 11.963], [0.556, 4.212, 12.361], [4.279, 4.128, 13.055]], "held_atoms": [0, 1, 2, 3, 4, 5, 6, 7, 8, 9, 10, 11, 12, 13, 14, 15, 16, 17, 18, 19, 20, 21, 22, 23], "kicked_atoms": [85, 96], "direction_of_the_kick": [0, 0, 1], "moves_of_over_0.2_Å_by_the_end_of_the_trial_at_22.05_eV": {"O 25": [-0.03, -0.03, 0.21], "O 27": [-0.13, 0.04, 0.2], "Hf 36": [0.08, -0.06, 0.2], "O 41": [-0.13, -0.08, 0.13], "O 43": [-0.04, -0.13, 0.22], "O 46": [0.14, 0.16, 0.07], "O 49": [-0.21, -0.06, 0.24], "O 51": [-0.1, -0.09, 0.5], "O 53": [0.19, 0.05, 0.14], "O 54": [-0.01, -0.24, 0.21], "Hf 56": [0.2, -0.05, 0.26], "Hf 57": [-0.19, -0.05, 0.28], "Hf 58": [-0.13, -0.15, 0.15], "Hf 59": [-0.14, -0.21, 0.42], "Hf 63": [0.03, -0.27, 0.26], "O 65": [-0.07, -0.03, 0.37], "O 66": [0.03, -0.27, 0.0], "O 67": [-0.09, -0.23, 0.38], "O 68": [-0.02, -0.26, 0.16], "O 69": [0.03, -0.01, 0.25], "O 71": [0.08, -0.27, 0.16], "O 72": [0.04, -0.37, -0.14], "O 73": [0.06, -0.14, 0.39], "O 74": [-0.11, -0.2, 0.15], "O 75": [0.12, -0.11, 0.34], "O 76": [-0.06, -0.06, 0.23], "O 77": [0.98, 0.4, 6.24], "O 78": [0.22, -0.41, -0.11], "O 79": [0.1, -0.15, 0.27], "Hf 82": [0.05, -0.31, 0.1], "Hf 83": [0.11, 0.2, 0.35], "Hf 84": [-0.06, -0.05, 0.31], "Hf 85": [0.64, 1.48, 5.83], "Hf 86": [0.27, -0.22, 0.23], "Hf 87": [-0.16, -0.32, 0.23], "O 88": [-0.18, -0.08, 0.38], "O 89": [0.07, 0.13, 0.26], "O 90": [0.13, -0.33, 0.06], "O 91": [-0.29, -0.29, 0.1], "O 92": [-0.06, -0.4, 0.21], "O 93": [0.21, -0.15, 0.36], "O 94": [0.88, 0.41, 3.42], "Br 95": [-0.04, -0.42, 0.35], "Br 96": [-1.15, 3.25, 6.36]}}, "run_times": ["r²SCAN relaxation in VASP (97 atoms): 1,627 s on 16 vCPUs (AMD EPYC).", "single point in VASP (r²SCAN), 10 runs (93 to 97 atoms): 102 to 1,850 s each on 16 vCPUs (AMD EPYC, Intel Xeon).", "single points of a free atom or molecule in VASP, in several spin states (r²SCAN), 6 runs (2 to 4 atoms): 125 to 313 s each on 16 vCPUs (AMD EPYC, Intel Xeon).", "a leg of a r²SCAN trajectory in VASP, 19 runs (97 atoms): 1,674 to 5,460 s each on 16 vCPUs (AMD EPYC, Intel Xeon).", "single points in VASP (r²SCAN, r²SCAN+rVV10, PBEsol, RPBE), 2 runs (95 to 97 atoms): 213 to 1,006 s each on 16 vCPUs (Intel Xeon).", "single points of a free atom or molecule in VASP, in several spin states (r²SCAN, r²SCAN+rVV10, PBEsol, RPBE) (2 atoms): 215 s on 16 vCPUs (AMD EPYC).", "r²SCAN single point in VASP, with Bader's charges by critic2 (97 atoms): 187 s on 16 vCPUs (AMD EPYC).", "single points in VASP (r²SCAN, HSE06), 2 runs (95 to 97 atoms): 723 to 2,324 s each on 16 vCPUs (AMD EPYC, Intel Xeon).", "single points of a free atom or molecule in VASP, in several spin states (r²SCAN, HSE06) (2 atoms): 210 s on 16 vCPUs (AMD EPYC)."]}